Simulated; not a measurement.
{"formula": "Ca3Fe2Si3O12", "space_group": "Ia-3d", "property": "the elastic constants, and the bulk, shear and Young's moduli", "method": {"name": "small strains, starting from the crystal as relaxed in r²SCAN", "program": "our DFT code", "run_in": "r²SCAN", "as_run": ["Our DFT code strained the relaxed crystal, in r²SCAN."], "in_general": "The cell is strained slightly along each independent direction, its atoms are relaxed, and the elastic constants are read from the stresses, in the ground state's own method and magnetic order. The moduli are Hill's means for a dense polycrystal at 0 K. They say how a perfect crystal gives at first, and nothing of when it yields or breaks. Our DFT code, VASP or ABINIT gives the forces and stresses, and our own scripts fit the constants to them. Outside our DFT code they also relax the atoms, and they correct VASP's stress for its cutoff."}, "notes": ["Our DFT code strained the relaxed crystal, in r²SCAN."], "values": {"bulk_modulus_in_GPa": 155, "shear_modulus_in_GPa": 87, "Young's_modulus_in_GPa": 220}, "structure": {"cell": {"a": 12.065}, "sites": [["Ca", "24c", 0.125, 0, 0.25], ["Fe", "16a", 0, 0, 0], ["Si", "24d", 0.375, 0, 0.25], ["O", "96h", 0.0395, 0.049, 0.6557]], "relaxed_in": "r²SCAN", "starting_structure": "a measured one from the Crystallography Open Database"}, "notes_on_the_results": {"notes": ["Elastic constants in GPa (atoms relaxed under strains of about 1%): C₁₁ = 282, C₁₂ = 90.8, C₄₄ = 81.6.", "A polycrystal, by Hill's mean: bulk modulus 155 GPa, shear modulus 86.9 GPa, Young's modulus 220 GPa, Poisson's ratio 0.26."]}, "run_times": {"this_calculation": ["Our DFT code, r²SCAN relaxation in a fixed cell for the elastic constants, 3 runs (160 atoms, 3×3×3 k-mesh, spin-polarised, 5 steps): 4.9 to 6.7 min each on 16 vCPUs, summing to 18 min."]}}